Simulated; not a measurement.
{"formula": "PtSe2O5", "space_group": "C2/c", "property": "dielectric response", "method": {"name": "r²SCAN perturbation theory for the field, and r²SCAN+rVV10 finite displacements for the vibrations, at 0 K", "program": "dft", "known_error": "In our tests against measurements, in r²SCAN, electronic permittivities under 5, in transition metals' compounds, were typically 10% off (4 crystals), and static ones under 20 were 4% off (85, mostly measured at room temperature)."}, "notes": ["In our tests on crystals that have gaps under 1.5 eV and no Pb or Bi, the electronic permittivity was up to 40% off.", "The indices and the reflectance, at normal incidence, hold well below the gap and above the vibrations, and the polarisability is by Clausius and Mossotti's relation. A single permittivity is a mean over directions, and the single index and the reflectance follow from the mean electronic permittivity. The principal indices are listed lowest first, and the birefringence is their spread.", "Tensors have x along a and y in the plane of a and b, and a Born tensor is that of the atom at its site's listed position, with a row for each direction of the field. An element's sites are numbered in the structure's order.", "The listed frequencies are harmonic, at Γ and transverse, with each degenerate set given once. Stability away from Γ wasn't calculated.", "The values leave out spin–orbit coupling.", "The remaining notes are on the crystal's structure and ground state.", "In our tests on compounds of Rh, Ir, Pd, Pt or Au with oxygen or a halogen, the gap in r²SCAN+rVV10 was typically 30 to 50% narrower than HSE06's, which may itself be too wide."], "values": {"static_permittivity": 6.74, "electronic_permittivity": 4.47, "ionic_permittivity": 2.27, "refractive_index": 2.11, "principal_refractive_indices": [2.004, 2.078, 2.251], "birefringence": 0.247, "reflectance_below_the_gap": 0.128, "electronic_polarisability_Å3_per_formula_unit": 14.8, "static_permittivity_tensor": [[6.49, 0, 0.31], [0, 5.64, 0], [0.31, 0, 8.09]], "electronic_permittivity_tensor": [[4.03, 0, -0.1], [0, 4.32, 0], [-0.1, 0, 5.06]], "born_charges_e": [{"site": "Pt", "mean": 1.22, "tensor": [[1.3, -0.42, 0.22], [-0.13, 2.16, 0.3], [0.28, 0.87, 0.21]]}, {"site": "Se", "mean": 2.99, "tensor": [[2.67, -0.89, -0.02], [-0.73, 2.35, -0.02], [-0.18, -0.29, 3.94]]}, {"site": "O1", "mean": -1.53, "tensor": [[-2.6, 0, -0.46], [0, -0.92, 0], [-0.48, 0, -1.07]]}, {"site": "O2", "mean": -1.36, "tensor": [[-0.73, 0.24, 0.28], [-0.38, -1.55, -0.38], [-0.3, -1.02, -1.8]]}, {"site": "O3", "mean": -1.47, "tensor": [[-1.29, -0.21, -0.14], [-0.59, -1.42, 0.01], [0.58, 1.0, -1.7]]}], "infrared_active_frequencies_cm-1": [68, 77, 101, 102, 175, 182, 185, 213, 240, 295, 298, 337, 346, 346, 450, 455, 474, 534, 536, 570, 697, 723, 783, 790], "permittivity_that_each_adds": [0.31, 0.0, 0.02, 0.32, 0.0, 0.03, 0.0, 0.02, 0.05, 0.0, 0.0, 0.22, 0.2, 0.15, 0.02, 0.0, 0.0, 0.09, 0.19, 0.1, 0.4, 0.0, 0.12, 0.03], "other_optical_frequencies_cm-1": [96, 102, 114, 141, 150, 210, 218, 272, 296, 348, 365, 433, 451, 452, 470, 532, 594, 750, 781, 802, 819], "highest_polar_longitudinal_frequency_cm-1": 817}, "structure": {"cell": {"a": 12.019, "b": 5.821, "c": 6.812, "beta": 104.14}, "sites": [["Pt", "4a", 0, 0, 0], ["Se", "8f", 0.1394, 0.3964, 0.3081], ["O", "4e", 0, 0.5265, 0.25], ["O", "8f", 0.1289, 0.2248, 0.1044], ["O", "8f", 0.1284, 0.2261, 0.5058]], "relaxed_in": "r²SCAN+rVV10", "starting_structure": "a guess, made by putting other elements into another crystal's structure, and relaxing or resizing it with learned potentials"}, "ground_state": {"method": "r²SCAN+rVV10", "program": "dft", "energy_above_hull_meV_per_atom": 68, "magnetic_order": "none"}, "notes_on_the_results": {"notes": ["Of the 2.27 that the ions add to the mean permittivity, 0.40 comes from the vibration at 697 cm⁻¹ (kinetic energy 84% O and 16% Se), 0.32 from that at 102 cm⁻¹ (67% Se, 21% Pt and 11% O) and 0.31 from that at 68 cm⁻¹ (72% Pt, 15% O and 13% Se). The polar vibrations' mean frequency, weighted by what each adds and taken over inverse squares, is 145 cm⁻¹.", "The lowest optical vibration's kinetic energy is 72% Pt, 15% O and 13% Se, and the highest one's 86% O and 14% Se.", "The structure's symmetry forbids piezoelectricity."]}, "run_times": {"this_property": ["r²SCAN+rVV10 finite-difference Γ-point phonons with their ground state (16 atoms, 96 k-points): 13 min on 16 vCPUs (AMD EPYC).", "r²SCAN DFPT permittivity and Born charges with their ground state (16 atoms, 96 k-points, 512-point k-mesh for the field's response in a reduced basis): 13 min on 16 vCPUs (AMD EPYC).", "Together these used 6.8 vCPU-hours."]}}